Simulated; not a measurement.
{"formula": "GeTe", "space_group": "Pnma", "property": "vacancy", "of": {"defect": "Te vacancy", "charge": 0}, "method": {"name": "r²SCAN+rVV10 supercell, relaxed in a fixed cell", "program": "dft", "known_error": "In 25 pure metals the vacancy's energy was 0.3 eV from the measured one on average and up to 1.1 eV off, and five vacancies other than O's in compounds with a gap were 0.2 to 1.1 eV too low; no alloy or metallic compound was checked, and of magnetic compounds only two oxides, whose O vacancies were 0.3 and 0.9 eV too high."}, "notes": ["It is in a supercell of 64 atoms that repeats every 12.4 Å.", "In the compound the chemical potential of Te is at most its element's, and wherever it is lower, the vacancy costs less by as much.", "Only the neutral defect was calculated, though in a crystal with a gap a charged one may cost less.", "The values leave out spin–orbit coupling."], "caution": "The crystal's structure or ground state is in some doubt; see the notes after the results.", "structure": {"cell": {"a": 11.815, "b": 4.14, "c": 4.635}, "sites": [["Ge", "4c", 0.1299, 0.25, 0.0945], ["Te", "4c", 0.358, 0.25, 0.9925]], "relaxed_in": "r²SCAN+rVV10", "starting_structure": "a calculated one from the Materials Project"}, "values": {"formation_energy_with_its_atom_put_in_its_element_eV": 1.83, "the_same_with_no_atom_moved_eV": 2.7, "element_as": "trigonal Te (space group P3_121)", "change_of_net_moment_muB": 0.0}, "ground_state": {"method": "r²SCAN+rVV10", "program": "dft", "energy_above_hull_meV_per_atom": 57, "magnetic_order": "none"}, "notes_on_the_results": {"notes": ["Relaxing moves the nearest atoms: 3 Ge by between 1.05 Å inwards and 0.46 Å outwards. The distances that shorten by 0.4 Å or more, to under 3.6 Å, are 2 Ge–Te from 3.48 to 2.79 Å and 3 Ge–Ge from 4.19 to 2.86 Å. Further out, 2 Ge move by 0.8 Å.", "The crystal's gap in r²SCAN+rVV10 is 0.30 eV, and the vacancy leaves no level deep in it, and no free electrons or holes. Its filled levels lie in the valence band or near it, so any electrons that it frees lie that low, which doesn't rule out a deep donor.", "A learned potential (PET-OMat) gave DFT its first guess. It also pushed the atoms around this vacancy to look for other minima, and the lowest that it reached in that way led DFT to the form that counts. Such a search can miss a still lower one. Also relaxed: the same site from its first guess, 0.33 eV higher (its largest move is Ge's 1.18 Å and its shortest new contact is Ge–Ge at 2.77 Å).", "The remaining notes are on the crystal's structure and ground state.", "Started from a learned potential's guess instead, DFT relaxes the crystal into another form, with space group Pnma and 26.71 Å³ per atom, which is 15 meV per atom lower.", "The crystal lies 57 meV per atom above another structure of this formula, one from Alexandria in space group R-3m.", "Another structure of this formula, one from the Materials Project in space group R3m, lies 32 meV per atom below the crystal.", "In r²SCAN+rVV10, a gap as narrow as this crystal's is often half the real one, or less."]}, "run_times": {"this_property": ["The learned potential PET-OMat, relaxations of a supercell with a vacancy (63 atoms, 1 defect position): 44 s on 16 vCPUs (AMD EPYC).", "r²SCAN+rVV10 relaxation in a fixed cell, 4 runs (9 k-points): from 66 s (64 atoms, 7 steps) to 2.8 min (63 atoms, 13 steps) on 16 vCPUs (AMD EPYC), summing to 7.7 min.", "r²SCAN+rVV10 single point, 8 runs (63 atoms): from 53 s (9 k-points) to 92 s (3×3×3 k-mesh) on 16 vCPUs (AMD EPYC), summing to 10 min.", "r²SCAN+rVV10 single point, 2 runs (8 atoms): 12 s (72 k-points) and 17 s (216 k-points) on 4 vCPUs (AMD EPYC).", "Together these used 5.1 vCPU-hours.", "Its runs, timed or not, include those on the perfect crystal, but not any shared ones behind its element's energy."]}}